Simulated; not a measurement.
{"formula": "Ni15ZnSn4", "space_group": "P4/mmm", "property": "electric field gradients and quadrupole couplings", "method": {"name": "r²SCAN", "program": "our DFT code", "known_error": "In our tests on 74 crystals, none a known magnet or with a U, 83 quadrupole couplings lay typically 10% from the measured ones, but small ones can be far off, and in four salts with nearly degenerate d orbitals Fe's Mössbauer splittings were mostly 1.6 to 3 times too large."}, "notes": ["The gradients are for atoms at rest. Vzz is the tensor's principal value of largest size. A coupling is the size of eQVzz/h, for the isotope's tabulated quadrupole moment Q (Stone, IAEA, INDC(NDS)-0833, 2021). A site's number counts its element's sites in the structure's order.", "Spin–orbit coupling is left out, which can move the gradients at and beside Sn. In our tests it moved some heavy elements' by next to nothing, and Bi's in Bi₂Se₃ by over half.", "The gradients are those of the magnetic state, whose order, uneven filling of the orbitals or slight distortion can give a site a gradient or an asymmetry that the structure's symmetry forbids. Where it makes a site's atoms differ, the largest is given. An NQR line leaves out the hyperfine field of that order, which would split it.", "The remaining notes are on the crystal's structure and ground state.", "r²SCAN can give a metal moments that are too large, or that the real one lacks, and can choose the wrong order."], "caution": "Some of these results are doubtful; see the notes after them.", "structure": {"cell": {"a": 3.674, "c": 18.152}, "sites": [["Ni", "1a", 0, 0, 0], ["Ni", "2e", 0, 0.5, 0.5], ["Ni", "2g", 0, 0, 0.1953], ["Ni", "2g", 0, 0, 0.3982], ["Ni", "4i", 0, 0.5, 0.0914], ["Ni", "4i", 0, 0.5, 0.2958], ["Zn", "1c", 0.5, 0.5, 0], ["Sn", "2h", 0.5, 0.5, 0.1928], ["Sn", "2h", 0.5, 0.5, 0.3978]], "relaxed_in": "r²SCAN", "starting_structure": "a calculated one from the Alexandria database"}, "values": {"sites": {"Ni1": {"Vzz_1e21_V_per_m2": 1.01, "asymmetry": 0.0, "isotope": "61Ni", "quadrupole_coupling_size_MHz": 3.97, "highest_NQR_line_MHz": 1.99}, "Ni2": {"Vzz_1e21_V_per_m2": -3.96, "asymmetry": 0.06, "isotope": "61Ni", "quadrupole_coupling_size_MHz": 15.5, "highest_NQR_line_MHz": 7.76}, "Ni3": {"Vzz_1e21_V_per_m2": -3.38, "asymmetry": 0.0, "isotope": "61Ni", "quadrupole_coupling_size_MHz": 13.3, "highest_NQR_line_MHz": 6.63}, "Ni4": {"Vzz_1e21_V_per_m2": -3.94, "asymmetry": 0.0, "isotope": "61Ni", "quadrupole_coupling_size_MHz": 15.4, "highest_NQR_line_MHz": 7.71}, "Ni5": {"Vzz_1e21_V_per_m2": -1.29, "asymmetry": 0.57, "isotope": "61Ni", "quadrupole_coupling_size_MHz": 5.04, "highest_NQR_line_MHz": 2.65}, "Ni6": {"Vzz_1e21_V_per_m2": -3.74, "asymmetry": 0.04, "isotope": "61Ni", "quadrupole_coupling_size_MHz": 14.7, "highest_NQR_line_MHz": 7.33}, "Zn": {"Vzz_1e21_V_per_m2": 0.99, "asymmetry": 0.0, "Vzz_axis": "along c", "isotope": "67Zn", "quadrupole_coupling_size_MHz": 2.92, "highest_NQR_line_MHz": 0.875}, "Sn1": {"Vzz_1e21_V_per_m2": 0.68, "asymmetry": 0.0}, "Sn2": {"Vzz_1e21_V_per_m2": 0.03}}}, "ground_state": {"method": "r²SCAN", "program": "our DFT code", "energy_above_hull_meV_per_atom": 14, "magnetic_order": "ferromagnetic", "kind_of_order_is_decided_in_this_method": false}, "notes_on_the_results": {"notes": ["The gradient at Ni1, Ni2, Ni3, Ni4, Ni5 and Ni6 is less sure than the known error says. In our repeats of gradients over 0.3 × 10²¹ V/m² that passed our other checks, our DFT code's and VASP's sizes differed by over a quarter at 17 of 48 sites of Ni and 12 of 44 of Ir, against 4% of all others.", "At Ni1, Ni2, Ni3, Ni4, Ni5, Ni6, Sn1 and Sn2, a coarser mesh of k-points may change the gradient by up to a quarter, or by 0.04 × 10²¹ V/m² where it is small.", "At Sn2 the asymmetry comes out as 0.00. Only Vzz is given as a value, and it shows only that the gradient is near zero, since in a metal so small a one may be mostly the k-mesh's noise.", "The remaining notes are on the crystal's structure and ground state.", "The magnetic order is undecided, since the lowest states are too close to rank with confidence."]}, "run_times": {"this_property": ["Our DFT code, r²SCAN single point with electric field gradients, 2 runs (20 atoms, spin-polarised): 2.2 min (864 k-points) and 2.5 min (392 k-points) on 16 vCPUs (Intel Xeon)."]}}